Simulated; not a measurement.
{"formula": "PtSb2", "space_group": "Pa-3", "property": "sound speeds, the Debye temperature, and rough estimates of the thermal conductivity", "method": {"name": "Christoffel's equation for sound, starting from the crystal as relaxed in LDA", "program": "dft", "run_in": "LDA", "by_quantity": ["Debye temperature, longitudinal speed of sound, transverse speed of sound: LDA, from the elastic constants"], "in_general": "The elastic constants, from strained cells in the ground state's own method, give the speeds and the Debye temperature. Cahill's model gives the conductivity of a glass, and Slack's formula a rough one for the crystal, with no scattering calculated and the anharmonicity guessed from Poisson's ratio. In our test on 51 measured crystals, with r²SCAN's elastic constants, Slack's was typically off by a factor of 2.6, either way. The ground state's own program gives the stresses. Our own scripts fit the elastic constants to them, and apply the published formulas."}, "values": {"longitudinal_sound_speed_of_a_polycrystal_in_km/s": 4.44, "shear_sound_speed_of_a_polycrystal_in_km/s": 2.46, "Debye_mean_of_the_sound_speeds_in_km/s": 2.72, "highest_sound_speed_in_any_direction_in_km/s": 4.78, "lowest_sound_speed_in_any_direction_in_km/s": 2.2, "acoustic_impedance_of_a_polycrystal_in_MRayl": 48.8, "Debye_temperature_from_the_elastic_constants_in_K": 289, "least_lattice_thermal_conductivity_at_300_K_by_Cahill's_model_in_W/(m_K)": 0.62, "lattice_thermal_conductivity_at_300_K_by_Slack's_formula_in_W/(m_K)": null}, "structure": {"cell": {"a": 6.421}, "sites": [["Pt", "4a", 0, 0, 0], ["Sb", "8c", 0.3746, 0.3746, 0.3746]], "relaxed_in": "LDA", "starting_structure": "a measured one from the Crystallography Open Database"}, "notes_on_the_results": {"notes": ["Sound, from the elastic constants by the DFT code's LDA: in a polycrystal 4.44 km/s lengthwise and 2.46 in shear, from a bulk modulus of 128 GPa, a shear modulus of 66.6 GPa and a density of 11.00 g/cm³. Its acoustic impedance is 48.8 MRayl.", "The three waves' speeds in km/s are 4.78, 2.20 and 2.20 along a. Over all directions they range from 2.20 to 4.78.", "Debye temperature: 289 K, from a mean speed of 2.72 km/s, which is over the single crystal's directions and weights the slowest waves most.", "Cahill's model gives 0.62 W/(m K) at 300 K for the conductivity that its lattice would have as a glass, which is roughly the least that it could have.", "In LDA it is a metal, whose electrons carry and scatter heat, so Slack's estimate is left out."]}, "run_times": {"this_calculation": ["LDA relaxation in a fixed cell for the elastic constants, 2 runs (12 atoms, 11×11×11 k-mesh): 3.9 min (5 steps) and 5.4 min (4 steps) on 16 vCPUs (Intel Xeon)."]}}